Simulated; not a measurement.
{"formula": "Cu3Ga", "space_group": "P6_3/mmc", "property": "orbital make-up of the electronic states", "method": {"name": "r²SCAN, with Löwdin's projections of the states", "program": "our DFT code", "known_error": "In our tests on 61 crystals, our DFT code and VASP agreed within 0.05 eV on a centre and 1 point on a share nine times in ten, but another choice of orbitals often changes a share by 10 to 60% of itself, and typically moves a centre by 0.1 eV, or by 0.3 for an early metal's d and 0.7 for a metal's p."}, "notes": ["Our DFT code projects the states on free atoms' orbitals, made orthogonal by Löwdin's method, and our own script averages over energy, so counts and shares are approximate.", "A shell's centre is the mean energy of the middle 80% of its filled states, over all its element's atoms, and its marks are the means around their 10% and 90% points. Its count includes its share of the bonds, so a formally empty shell has one too.", "Energies are from the Fermi level, and states are counted down to −12 eV, or −17 for Ga 4s and Ga 4p. A shell may have gaps between its marks, so its centre is a mean and needn't be a level. Weight in a distant band can pull a mark far out, and the centre too.", "Densities of states are of both spins, and are converged to about 5%, except beside narrow peaks and in dips. Those at the Fermi level are averaged over about 0.1 eV, so beside a steep edge they take in its tail.", "The rest of the states lies in shells that aren't named, such as most elements' outer s, or in no orbital, as between the atoms. Most metals' empty p shells aren't projected on, so their neighbours' counts and shares take in part of that weight."], "values": {"filled_shells": {"Cu 3d": {"electrons_per_atom": 9.7, "centre_eV": -3.4, "lower_mark_eV": -4.8, "upper_mark_eV": -2.3}, "Ga 4s": {"electrons_per_atom": 1.4, "centre_eV": -7.2, "lower_mark_eV": -10.1, "upper_mark_eV": -1.5}, "Ga 4p": {"electrons_per_atom": 2.8, "centre_eV": -4.02, "lower_mark_eV": -7.7, "upper_mark_eV": -0.6}}, "states_at_the_fermi_level_per_eV_per_atom": 0.3, "mean_states_per_eV_per_atom_in_ranges_from_the_fermi_level": {"−1.5 to 0 eV": 0.34, "−0.3 to 0 eV": 0.3, "0 to 0.3 eV": 0.29, "0 to 1.5 eV": 0.24}, "shares_at_the_fermi_level_percent": {"Ga 4p": 40, "Cu 3d": 28, "Ga 4s": 7, "the rest": 25}, "states_at_the_fermi_level_per_eV_per_atom_of_its_element": {"Cu 3d": 0.11, "Ga 4s": 0.09, "Ga 4p": 0.48}}, "structure": {"cell": {"a": 5.168, "c": 4.198}, "sites": [["Cu", "6h", 0.8347, 0.6694, 0.25], ["Ga", "2c", "1/3", "2/3", 0.25]], "relaxed_in": "r²SCAN", "starting_structure": "a calculated one from the Materials Project"}, "ground_state": {"method": "r²SCAN", "program": "our DFT code", "energy_above_hull_meV_per_atom": 0, "magnetic_order": "none"}, "notes_on_the_results": {"notes": ["Within 1.5 eV of the Fermi level the density of states, per eV and atom and averaged over about 0.1 eV, is highest (0.45) at −1.25 eV. Within 1.5 eV of the Fermi level it is lowest (0.18) at the upper end of that range."]}, "run_times": {"this_property": ["Our DFT code, r²SCAN single point with density of states (8 atoms, 576 k-points, 3,600-point k-mesh for the density of states): 37 s on 4 vCPUs (AMD EPYC)."]}}